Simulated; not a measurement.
{"formula": "KGdBeSe3", "space_group": "Cmcm", "property": "refractive index and optical absorption", "method": {"name": "r²SCAN+rVV10 by independent particles, moved to HSE06's gap, without excitons, local fields, phonons or spin–orbit coupling", "program": "dft", "known_error": "We have no test on magnets, and in our tests on 54 other crystals with direct gaps over 1.2 eV, it missed the refractive index measured below the gap by 3% on average."}, "notes": ["In a magnet one shift for all transitions is crude, and those within an ion's own shell, which colour many such crystals, are missing. r²SCAN+rVV10 misplaces the f levels of Gd, so the transitions from or to them are unreliable.", "The onsets share the error of HSE06's gap. In our tests on 150 semiconductors to which it gave 1 to 4 eV, HSE06 missed the measured gap by 0.3 eV on average, and was up to about 1 eV too narrow in ionic ones.", "The remaining notes are on the crystal's structure and ground state.", "The gap in r²SCAN+rVV10 is typically 20 to 30% too narrow, by our tests.", "r²SCAN+rVV10 can choose the wrong magnetic order, or give one to a crystal that really has none."], "values": {"refractive_index_at_long_wavelengths": 2.29, "electronic_permittivity": 5.24, "refractive_index_at_589_nm": 2.42, "refractive_index_at_589_nm_by_polarisation": {"along a": 2.49, "along b": 2.3, "along c": 2.47}, "birefringence_at_long_wavelengths": 0.136, "birefringence_at_589_nm": 0.186, "abbe_number": 12, "onset_of_direct_absorption_at_1_per_μm_eV": 3.07, "onset_above_band_gap_eV": 0.18, "onset_of_direct_absorption_at_10_per_μm_eV": 3.43, "direct_absorption_at_589_nm_per_μm": 0, "efficiency_of_an_ideal_solar_cell_0.5_μm_thick_by_direct_absorption_percent": 3.5}, "structure": {"cell": {"a": 4.033, "b": 14.273, "c": 10.896}, "sites": [["K", "4c", 0, 0.2587, 0.25], ["Gd", "4a", 0, 0, 0], ["Be", "4c", 0, 0.542, 0.25], ["Se", "4c", 0, 0.9426, 0.25], ["Se", "8f", 0, 0.3723, 0.5799]], "relaxed_in": "r²SCAN+rVV10", "starting_structure": "a calculated one from the Open Quantum Materials Database"}, "ground_state": {"method": "r²SCAN+rVV10", "program": "dft", "energy_above_hull_meV_per_atom": 62, "magnetic_order": "antiferromagnetic"}, "notes_on_the_results": {"notes": ["Every transition is moved up by 0.43 eV, which makes the least direct gap 3.03 eV, as in HSE06. The band gap in HSE06 is 2.89 eV, and without phonons nothing is absorbed between the two.", "The transition across r²SCAN+rVV10's least direct gap is weak: its Kane energy 2|p|²/m is 0.78 eV, as a mean over polarisations (2.4 along a, 0.00 along b and 0.00 along c). That is summed over the 2 transitions within about 0.03 eV of the lowest. The first transition at that point whose mean Kane energy is 1 eV or more lies 0.62 eV higher.", "Some polarisation reaches 1 per μm at 3.03 eV, and at 3.39 eV all of them do, a spread of 0.36 eV. By axis, it is first reached at 3.03 eV along a, 3.39 eV along b and 3.22 eV along c.", "Up to 10 eV, the mean ε₂, smoothed by 0.1 eV, has 5 peaks, of which the lowest in energy and the most prominent are 2.3 at 3.6 eV, 6.0 at 4.7 eV, 8.0 at 6.6 eV and 8.1 at 7.9 eV.", "Sunlight (AM1.5G) offers 2.5 mA/cm² above the band gap of 2.89 eV, of which a film 500 nm thick on a mirror, with no reflection at its front, absorbs 1.5 by direct transitions. With only the radiative loss of a perfect absorber with that gap, a film's efficiency would be 3.5%."]}, "run_times": {"this_property": ["HSE06 single point with band energies (24 atoms, 12 k-points, bands at 6 k-points, spin-polarised): 53 s on 32 vCPUs (Intel Xeon).", "PBEsol+U single point (24 atoms, 4 k-points, spin-polarised): 10 s on 4 vCPUs (AMD EPYC).", "HSE06 single point (24 atoms, 12 k-points, spin-polarised): 33 s on 32 vCPUs (Intel Xeon).", "r²SCAN+rVV10 single point with independent-particle optics (24 atoms, 72 k-points, 315 bands, k·p interpolation between the k-points, spin-polarised): 5.7 min on 16 vCPUs (Intel Xeon).", "r²SCAN+rVV10 single point with independent-particle optics (24 atoms, 72 k-points, 1 k-point for the optics, 97 empty bands, spin-polarised): 2.0 min on 16 vCPUs (Intel Xeon).", "Together these used 2.8 vCPU-hours."]}}